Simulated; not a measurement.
{"material": "amorphous SiO₂/largely crystalline HfO₂ with an oxide layer of 50% Lu and 50% Y", "family": "dipole layers between amorphous silica and largely crystalline hafnia", "design": {"dopant": "Lu", "codopant": "Y", "share": 50}, "added_cations_1e14_per_cm2": {"Lu": 3.63, "Y": 3.63}, "method": "Learned potentials made this structure. NEP89 quenched the two films, and PET-MAD relaxed them, and then, with every mass set to 25 u, melted the middle of the stack at 5000 K, held it at 3200 K for 4.5 ps, cooled it to 1400 K in 9 ps and then to 100 K, and relaxed it. r²SCAN at 500 eV (PAW, Γ point, dipole correction) then relaxed it for up to 12 steps, towards 0.12 eV/Å. Atoms tagged 0 stayed where the potentials put them, and those tagged 2 moved as one body. The undoped stacks' and crystalline oxides' values were calculated beforehand in the DFT code, with the same PAW files. A threshold shift is the vacuum step of a blank, which is the same stack with a layer of HfO₂, less this stack's.", "check_against_measurements": "This method missed its check: for six elements, differences between mean shifts were 0.32 V off, where 0.25 was allowed and predicting no change gives 0.44. That supports a large change's direction, and not its size. The other quantities are unchecked. No measured shift was compared for Lu. Measured with Y alone, in other stacks: −0.14 V for 0.1 nm of its oxide, and −0.22 V for 0.7 nm (Zheng et al., IEEE Transactions on Electron Devices, 2022).", "limits": "There is no silicon channel, gate metal or fixed charge, and the layer was put at the interface by hand. The potentials have no explicit long-range electrostatics. PET-MAD's energies favour large dipoles more than r²SCAN's do, so it probably exaggerates differences between layers. The slab's free faces can set its gap. The melt's height is fixed by an assumed volume for each oxide, which the added thickness mostly repeats.", "note": "This is one small glass. Its step scatters from glass to glass by 0.6 to 1.2 V, depending on the layer, so only the mean of many is a prediction. A state's shares are as the DFT code divides it among the atoms, and another division would give other shares.", "zero_of_the_shifts": "The blank only adds HfO₂ to HfO₂, which should shift nothing, yet its vacuum step lies 0.26 ± 0.05 V from that of the stack with no layer, for an unknown cause. So the zero of these shifts is unsure by about that much, and those from the blank were mostly more negative than the measured ones.", "threshold_shift_of_all_cells_V": {"mean": -0.373, "standard_error": 0.077, "cells": 128, "mean_from_the_stack_with_no_layer": -0.108}, "r2SCAN": {"vacuum_step_hafnia_less_silica_eV": -0.853, "slab_gap_eV": 3.927, "highest_filled_state_shares": {"O": 0.9, "Si": 0.0, "Hf": 0.02, "Lu": 0.05, "Y": 0.02}, "lowest_empty_state_shares": {"O": 0.4, "Si": 0.0, "Hf": 0.6, "Lu": 0.0, "Y": 0.0}, "threshold_shift_V": -0.53, "largest_force_left_eV_per_angstrom": 0.324, "dopants": {"Lu": {"effective_coordination_number": 5.18, "oxygen_bond_angstrom": 2.212, "share_of_its_oxygens_on_Si": 0.44, "share_of_its_oxygens_on_Hf": 0.44}, "Y": {"effective_coordination_number": 4.85, "oxygen_bond_angstrom": 2.26, "share_of_its_oxygens_on_Si": 0.47, "share_of_its_oxygens_on_Hf": 0.33}}, "Si_O_Si_bridges": 42, "oxygens_on_one_Si": 12, "O_O_bonds": 0}, "structure_from_the_learned_potentials": {"cell_angstrom": [10.5, 10.5, 29.0], "elements": "O O O O O O O O Si O Si O O O Si O Si O O Si O Si O O Si Si Si O O O Si O O O Si O Si O O O Si O O O O O O O O Si Si Si Si O Si O O O O Si O O Si O Si O Si O O O Si Si Hf O O Hf Hf O O O O Hf O O O O O Hf O Hf O O O O Hf O O Hf O Hf O Hf O O O O O O Hf O O O O Hf Hf Hf O Hf O O Hf O O O Hf O Hf O O O Hf Hf O O Hf O Hf O O O Hf O Hf O O O O O Lu O O Y O O Y Y O O Lu O Lu O Lu Y", "tags": "00101010110110110010100000011110010101010110100010100010111100111010101121212222121221211112112121121212221122221211212211212212212211211112121111111111111111111111", "positions_angstrom": [[5.346, 7.885, 5.443], [6.791, 5.822, 5.844], [4.715, 2.375, 11.767], [0.037, 2.566, 6.659], [6.767, 9.512, 14.668], [3.437, 4.273, 8.078], [8.735, 5.526, 12.018], [1.665, 0.792, 5.691], [3.899, 8.944, 11.266], [6.207, 0.696, 10.196], [1.586, 2.216, 6.453], [7.309, 4.833, 9.929], [0.252, 8.995, 10.81], [2.336, 8.826, 7.19], [7.22, 10.269, 9.318], [1.806, 3.049, 10.074], [7.77, 0.373, 6.292], [4.191, 5.452, 5.82], [6.265, 6.453, 11.782], [1.474, 7.513, 7.666], [0.689, 4.513, 16.309], [8.383, 5.905, 6.113], [7.542, 0.557, 7.888], [5.347, 9.317, 7.64], [9.937, 8.491, 5.903], [5.214, 8.133, 8.754], [2.143, 9.734, 5.829], [0.191, 3.721, 11.978], [4.988, 8.617, 12.387], [4.096, 8.16, 9.853], [9.732, 10.18, 11.282], [5.153, 6.782, 7.839], [8.458, 3.424, 7.979], [2.073, 1.87, 12.447], [2.932, 2.97, 8.893], [3.802, 0.037, 10.979], [5.375, 6.476, 6.242], [5.375, 2.182, 14.157], [8.534, 5.994, 7.739], [2.511, 8.2, 11.734], [9.028, 3.075, 6.481], [4.331, 4.496, 13.541], [9.894, 4.907, 9.721], [8.937, 9.77, 5.993], [0.649, 6.384, 11.521], [9.098, 7.178, 5.367], [3.725, 9.862, 5.388], [1.899, 6.135, 6.886], [8.598, 10.203, 10.13], [8.52, 4.809, 8.849], [5.415, 9.711, 15.539], [2.922, 4.879, 6.647], [5.168, 9.394, 6.011], [10.449, 7.977, 7.358], [5.262, 3.276, 12.993], [0.84, 8.941, 5.124], [6.644, 8.689, 9.472], [10.453, 1.156, 11.183], [9.041, 9.656, 12.681], [1.035, 2.391, 11.394], [6.382, 10.398, 5.578], [2.355, 1.893, 7.84], [1.227, 7.725, 10.805], [4.269, 2.192, 9.342], [4.241, 7.61, 17.292], [8.192, 1.866, 5.784], [4.767, 1.314, 10.582], [2.261, 3.598, 5.856], [1.6, 7.324, 9.272], [8.988, 4.465, 5.629], [10.154, 5.118, 11.314], [7.181, 5.172, 11.539], [4.017, 2.501, 23.45], [8.654, 1.572, 14.624], [2.728, 4.254, 23.82], [6.718, 5.522, 15.979], [1.351, 4.253, 22.351], [0.229, 9.504, 22.054], [8.009, 5.996, 21.86], [8.003, 9.498, 21.859], [6.887, 2.381, 18.036], [4.013, 9.501, 23.451], [1.617, 2.517, 18.227], [5.482, 6.002, 22.053], [5.167, 7.751, 23.872], [4.297, 4.328, 20.23], [2.755, 9.502, 21.868], [5.412, 3.971, 18.447], [1.602, 6.143, 18.217], [0.531, 4.385, 18.236], [5.478, 0.681, 16.288], [7.973, 7.75, 23.812], [6.721, 0.722, 20.215], [5.455, 3.995, 16.342], [1.35, 7.754, 22.352], [7.07, 4.219, 20.101], [2.722, 0.752, 23.822], [2.531, 9.49, 19.728], [1.769, 7.679, 20.212], [4.019, 6.001, 23.448], [1.814, 0.86, 20.196], [6.602, 4.253, 22.346], [9.31, 7.955, 19.429], [10.414, 7.754, 23.876], [5.169, 4.252, 23.873], [2.725, 7.754, 23.824], [4.547, 2.093, 18.82], [1.553, 4.309, 20.191], [9.262, 9.501, 23.443], [2.759, 6.005, 21.867], [0.231, 2.504, 22.054], [5.478, 9.504, 22.056], [4.3, 9.903, 19.182], [9.264, 2.502, 23.444], [5.711, 0.428, 18.294], [0.248, 1.089, 18.469], [5.165, 0.753, 23.875], [2.924, 2.738, 19.749], [7.972, 0.754, 23.808], [10.412, 0.752, 23.872], [0.326, 7.674, 18.106], [8.086, 4.187, 15.566], [7.975, 4.255, 23.821], [6.876, 7.788, 20.215], [6.595, 0.753, 22.343], [8.006, 2.51, 21.86], [8.095, 9.477, 19.764], [0.234, 6.004, 22.059], [10.416, 4.251, 23.874], [0.882, 9.635, 18.504], [1.348, 0.753, 22.35], [9.263, 6.0, 23.446], [10.236, 1.12, 16.601], [9.549, 5.751, 18.479], [6.598, 7.753, 22.342], [4.339, 7.051, 18.816], [3.006, 5.881, 19.705], [9.304, 0.66, 19.855], [9.641, 2.965, 18.804], [2.757, 2.499, 21.868], [7.93, 6.161, 19.61], [5.479, 2.504, 22.055], [8.014, 2.343, 19.731], [7.479, 10.002, 18.003], [1.153, 10.246, 14.453], [3.961, 9.552, 14.798], [6.592, 6.76, 14.409], [2.749, 8.304, 17.22], [1.931, 8.408, 15.252], [2.497, 6.489, 14.544], [3.395, 4.409, 18.012], [4.443, 6.645, 13.604], [6.67, 3.904, 12.415], [2.129, 2.719, 15.115], [7.127, 8.273, 12.843], [9.503, 10.148, 15.012], [4.547, 6.456, 16.17], [10.452, 8.198, 16.236], [2.864, 1.068, 14.144], [5.358, 8.774, 16.926], [6.916, 2.304, 15.609], [6.753, 5.72, 18.01], [2.935, 4.602, 15.755], [10.346, 2.894, 15.143]]}, "structure_after_r2SCAN": {"cell_angstrom": [10.5, 10.5, 29.0], "elements": "O O O O O O O O Si O Si O O O Si O Si O O Si O Si O O Si Si Si O O O Si O O O Si O Si O O O Si O O O O O O O O Si Si Si Si O Si O O O O Si O O Si O Si O Si O O O Si Si Hf O O Hf Hf O O O O Hf O O O O O Hf O Hf O O O O Hf O O Hf O Hf O Hf O O O O O O Hf O O O O Hf Hf Hf O Hf O O Hf O O O Hf O Hf O O O Hf Hf O O Hf O Hf O O O Hf O Hf O O O O O Lu O O Y O O Y Y O O Lu O Lu O Lu Y", "tags": "00101010110110110010100000011110010101010110100010100010111100111010101121212222121221211112112121121212221122221211212211212212212211211112121111111111111111111111", "positions_angstrom": [[5.346, 7.885, 5.443], [6.791, 5.822, 5.844], [4.708, 2.228, 12.019], [0.037, 2.566, 6.659], [7.132, 9.666, 14.32], [3.437, 4.273, 8.078], [8.668, 5.794, 11.821], [1.665, 0.792, 5.691], [3.914, 8.973, 11.302], [6.145, 0.667, 10.19], [1.586, 2.216, 6.453], [7.235, 4.941, 9.776], [0.37, 9.148, 10.493], [2.336, 8.826, 7.19], [7.207, 10.274, 9.321], [1.848, 3.085, 10.117], [7.77, 0.373, 6.292], [4.191, 5.452, 5.82], [6.188, 6.516, 11.634], [1.474, 7.513, 7.666], [1.428, 4.476, 16.08], [8.383, 5.905, 6.113], [7.542, 0.557, 7.888], [5.347, 9.317, 7.64], [9.937, 8.491, 5.903], [5.214, 8.133, 8.754], [2.143, 9.734, 5.829], [0.078, 3.892, 11.895], [5.06, 8.678, 12.361], [4.103, 8.277, 9.844], [9.871, 10.256, 11.169], [5.153, 6.782, 7.839], [8.458, 3.424, 7.979], [1.75, 2.214, 12.726], [2.932, 2.97, 8.893], [3.731, 0.1, 11.109], [5.375, 6.476, 6.242], [6.208, 2.229, 14.015], [8.534, 5.994, 7.739], [2.499, 8.274, 11.703], [9.028, 3.075, 6.481], [4.762, 4.469, 13.606], [9.903, 4.964, 9.666], [8.937, 9.77, 5.993], [0.586, 6.556, 11.474], [9.098, 7.178, 5.367], [3.725, 9.862, 5.388], [1.899, 6.135, 6.886], [8.538, 10.238, 10.223], [8.52, 4.809, 8.849], [5.938, 9.946, 15.361], [2.922, 4.879, 6.647], [5.168, 9.394, 6.011], [10.449, 7.977, 7.358], [5.633, 3.258, 12.975], [0.84, 8.941, 5.124], [6.669, 8.682, 9.452], [10.513, 1.258, 11.03], [9.405, 9.648, 12.602], [0.948, 2.558, 11.406], [6.382, 10.398, 5.578], [2.355, 1.893, 7.84], [1.262, 7.827, 10.726], [4.262, 2.267, 9.476], [4.921, 7.722, 17.076], [8.192, 1.866, 5.784], [4.753, 1.321, 10.666], [2.261, 3.598, 5.856], [1.67, 7.283, 9.248], [8.988, 4.465, 5.629], [10.104, 5.294, 11.242], [7.16, 5.301, 11.358], [4.838, 2.667, 23.244], [9.378, 1.648, 14.49], [3.549, 4.42, 23.614], [7.386, 5.687, 15.771], [2.173, 4.419, 22.144], [1.051, 9.669, 21.848], [8.83, 6.162, 21.653], [8.825, 9.664, 21.653], [7.712, 2.53, 17.848], [4.835, 9.667, 23.245], [2.413, 2.644, 18.015], [6.304, 6.168, 21.846], [5.989, 7.917, 23.665], [5.109, 4.497, 20.058], [3.577, 9.667, 21.661], [6.231, 4.116, 18.297], [2.403, 6.211, 17.968], [1.29, 4.492, 18.014], [6.24, 0.843, 16.161], [8.795, 7.916, 23.606], [7.539, 0.868, 20.014], [6.2, 4.136, 16.208], [2.172, 7.92, 22.146], [7.879, 4.38, 19.899], [3.544, 0.917, 23.616], [3.321, 9.64, 19.525], [2.552, 7.813, 19.98], [4.841, 6.167, 23.242], [2.628, 1.016, 19.995], [7.424, 4.418, 22.139], [10.11, 8.084, 19.274], [11.235, 7.92, 23.669], [5.991, 4.418, 23.666], [3.547, 7.92, 23.617], [5.388, 2.248, 18.698], [2.335, 4.45, 19.987], [10.083, 9.667, 23.237], [3.58, 6.171, 21.66], [1.053, 2.669, 21.848], [6.299, 9.669, 21.849], [5.084, 10.035, 18.961], [10.085, 2.668, 23.238], [6.504, 0.582, 18.137], [1.047, 1.214, 18.236], [5.987, 0.918, 23.668], [3.719, 2.884, 19.535], [8.794, 0.92, 23.602], [11.234, 0.918, 23.666], [1.147, 7.781, 17.98], [8.729, 4.401, 15.272], [8.796, 4.42, 23.615], [7.669, 7.95, 20.018], [7.416, 0.919, 22.136], [8.827, 2.676, 21.654], [8.904, 9.616, 19.558], [1.056, 6.17, 21.853], [11.238, 4.416, 23.668], [1.657, 9.775, 18.349], [2.17, 0.919, 22.144], [10.085, 6.166, 23.24], [11.021, 1.142, 16.39], [10.358, 5.894, 18.311], [7.419, 7.919, 22.136], [5.108, 7.174, 18.589], [3.792, 6.004, 19.499], [10.096, 0.8, 19.624], [10.431, 3.081, 18.579], [3.579, 2.665, 21.662], [8.715, 6.329, 19.401], [6.301, 2.669, 21.848], [8.832, 2.492, 19.535], [8.226, 10.067, 17.796], [1.662, 10.247, 14.148], [4.423, 9.897, 14.76], [7.146, 6.872, 14.15], [3.427, 8.413, 17.073], [2.536, 8.534, 15.108], [3.022, 6.595, 14.467], [4.184, 4.487, 17.887], [4.931, 6.651, 13.555], [6.803, 3.898, 12.052], [2.991, 2.623, 15.025], [7.417, 8.41, 12.622], [10.105, 10.185, 14.874], [5.181, 6.54, 15.969], [11.135, 8.334, 16.15], [3.324, 1.087, 13.756], [5.996, 8.882, 16.634], [7.69, 2.484, 15.47], [7.55, 5.892, 17.797], [3.636, 4.591, 15.663], [11.215, 2.848, 14.807]]}, "run_times": ["melt and quench of 2 cells with the learned potential PET-MAD, 64 runs (164 atoms): 2,047 to 5,212 s each on 4 vCPUs (AMD EPYC, Intel Xeon).", "r²SCAN relaxation, 128 runs (164 atoms): 135 to 1,045 s each on 16 vCPUs (AMD EPYC, Intel Xeon).", "HSE06 single point, 4 runs (164 atoms): 810 to 1,024 s each on 16 vCPUs (Intel Xeon)."]}